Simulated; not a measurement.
{"formula": "K2Rh2GeO6", "space_group": "C2/m", "property": "refractive index and optical absorption", "method": {"name": "r²SCAN by independent particles, moved to HSE06's gap, without excitons, local fields, phonons or spin–orbit coupling", "program": "dft", "known_error": "In our tests on 54 crystals with direct gaps over 1.2 eV, it missed the refractive index measured below the gap by 3% on average, while Abbe numbers were about a quarter too high, and absorption near the edge was often only half the measured."}, "notes": ["If this gap lies between the filled and the empty d levels of Rh, excitations within that shell can absorb light far below it.", "The onsets share the error of HSE06's gap. In our tests on 13 compounds of Ru, Rh or Os without moments, to which it gave under 2.3 eV, HSE06's gap was always wider than the measured one, by 0.35 eV on average.", "Coordinates of k are in the reciprocal axes of the conventional cell.", "The remaining notes are on the crystal's structure and ground state.", "In our tests on compounds of Rh, Ir, Pd, Pt or Au with oxygen or a halogen, the gap in r²SCAN was typically 30 to 50% narrower than HSE06's, which may itself be too wide."], "values": {"refractive_index_at_long_wavelengths": 2.06, "electronic_permittivity": 4.23, "refractive_index_at_589_nm": 2.12, "refractive_index_at_589_nm_by_polarisation": {"perpendicular to the ab plane": 1.93, "along b": 2.21, "along a": 2.21}, "birefringence_at_long_wavelengths": 0.246, "birefringence_at_589_nm": 0.281, "abbe_number": 24, "onset_of_direct_absorption_at_1_per_μm_eV": 3.93, "onset_above_band_gap_eV": 0.05, "onset_of_direct_absorption_at_10_per_μm_eV": 4.32, "direct_absorption_at_589_nm_per_μm": 0, "efficiency_of_an_ideal_solar_cell_0.5_μm_thick_by_direct_absorption_percent": 0.1}, "structure": {"cell": {"a": 5.259, "b": 9.13, "c": 6.337, "beta": 107.7}, "sites": [["K", "4g", 0, 0.1719, 0], ["Rh", "4h", 0, 0.3335, 0.5], ["Ge", "2c", 0, 0, 0.5], ["O", "4i", 0.2568, 0, 0.3352], ["O", "8j", 0.2189, 0.159, 0.6653]], "relaxed_in": "r²SCAN", "starting_structure": "a guess, made by putting other elements into another crystal's structure, and relaxing or resizing it with learned potentials"}, "ground_state": {"method": "r²SCAN", "program": "dft", "energy_above_hull_meV_per_atom": 0, "magnetic_order": "none"}, "notes_on_the_results": {"notes": ["Every transition is moved up by 1.59 eV, which makes the least direct gap 3.92 eV, as in HSE06. The band gap in HSE06 is 3.88 eV, and without phonons nothing is absorbed between the two.", "The transition across r²SCAN's least direct gap, at a point near k = (0.25, 0.75, 0.19), is weak: its Kane energy 2|p|²/m is 0.03 eV, as a mean over polarisations. The first transition at that point whose mean Kane energy is 1 eV or more lies 2.21 eV higher.", "The polarisations' onsets lie close together: their spread, from where one reaches 1 per μm to where all do, is 0.04 eV.", "Up to 11 eV, the mean ε₂, smoothed by 0.1 eV, has 6 peaks, of which the lowest in energy and the most prominent are 2.3 at 4.7 eV, 2.5 at 5.3 eV, 4.8 at 6.3 eV and 8.6 at 7.4 eV."]}, "run_times": {"this_property": ["HSE06 single point with band energies (11 atoms, 80 k-points, bands at 9 k-points): 40 s on 16 vCPUs (Intel Xeon).", "r²SCAN single point with independent-particle optics (11 atoms, 108 k-points, 94 bands, k·p interpolation between the k-points): 67 s on 4 vCPUs (Intel Xeon).", "r²SCAN single point with independent-particle optics (11 atoms, 108 k-points, 1 k-point for the optics, 26 empty bands): 15 s on 4 vCPUs (Intel Xeon).", "Together these used 16 vCPU-minutes."]}}